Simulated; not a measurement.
{"formula": "Na4CuTeO6", "space_group": "C2/c", "property": "Bader charges", "method": {"name": "r²SCAN+U (U = 3 eV on Cu), with Bader's analysis of the density", "program": "our DFT code", "known_error": "In our tests on over 100 crystals, our DFT code's and VASP's mean charges of an element differed by 0.01 e in the median, and by about 0.3 e at most, in perchlorates, where our DFT code's match a calculation with all the electrons."}, "notes": ["Sites are numbered by element in the order of the structure's list, and are given only where an element's atoms differ by 0.05 e or more.", "A Bader charge is not an oxidation state: in a salt it's usually smaller, and in an alloy it also counts how the atoms share the space.", "Our own script averages the atoms' charges, and gives any maximum of the density on a bond between two like atoms of a non-metal or metalloid to those atoms.", "The values leave out spin–orbit coupling.", "The remaining notes are on the crystal's structure and ground state.", "In our tests on ten oxides and oxychlorides of divalent Cu, the gap in r²SCAN with a U missed measured ones by 0.4 eV on average, and was from 1.0 too narrow to 0.4 too wide.", "r²SCAN+U can choose the wrong magnetic order, or give one to a crystal that really has none."], "caution": "The crystal's structure or ground state is in some doubt; see the notes after the results.", "structure": {"cell": {"a": 5.651, "b": 9.897, "c": 10.443, "beta": 104.72}, "sites": [["Na", "4e", 0, 0.224, 0.25], ["Na", "4e", 0, 0.5631, 0.25], ["Na", "8f", 0.2427, 0.413, 0.501], ["Cu", "4c", 0.25, 0.25, 0], ["Te", "4e", 0, 0.895, 0.25], ["O", "8f", 0.0744, 0.2464, 0.6299], ["O", "8f", 0.1076, 0.0298, 0.1498], ["O", "8f", 0.1715, 0.3803, 0.1264]], "relaxed_in": "r²SCAN+U (U = 3 eV on Cu)", "starting_structure": "a calculated one from the Open Quantum Materials Database"}, "values": {"mean_charges_e": {"Na": 0.87, "Cu": 1.12, "Te": 3.32, "O": -1.32}, "charges_of_unlike_sites_e": {"O1": -1.3, "O2": -1.35, "O3": -1.31}, "mean_basin_volumes_Å3": {"Na": 7.9, "Cu": 11.3, "Te": 8.8, "O": 14.9}}, "ground_state": {"method": "r²SCAN+U", "program": "our DFT code", "energy_above_hull_meV_per_atom": 0, "magnetic_order": "ferromagnetic", "kind_of_order_is_decided_in_this_method": false}, "notes_on_the_results": {"notes": ["The remaining notes are on the crystal's structure and ground state.", "The magnetic order is undecided, since the lowest states are too close to rank with confidence.", "The gap depends on the order: in r²SCAN+U and on the same k-points, another state, with opposed spins and no net moment, has a gap that is 0.10 eV wider."]}, "run_times": {"this_property": ["Our DFT code, r²SCAN+U single point with Bader charges (24 atoms, 144 k-points, spin-polarised): 87 s on 16 vCPUs (Intel Xeon)."]}}